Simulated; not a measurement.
{"formula": "NaAg2AcCl6", "space_group": "R3", "property": "effective masses", "method": {"name": "r²SCAN+rVV10 without spin–orbit coupling or phonons, as the bare bands' conductivity masses, averaged over each edge's carriers at 300 K", "program": "The DFT code and BoltzTraP2 26.3.1", "known_error": "In our tests against HSE06 with spin–orbit coupling, r²SCAN's mean masses were 8% off for the electrons of 12 semiconductors and 13% off for the holes of nine, which were mostly too light."}, "notes": ["A carrier's mass is the harmonic mean over directions.", "The distance to the next band is the least at one k-point, among the states within 0.1 eV of the edge.", "Spin–orbit coupling on its heavy atoms can change the masses markedly.", "Spin–orbit coupling splits a degenerate valence top, and can make the holes' density-of-states mass lighter.", "The remaining notes are on the crystal's structure and ground state.", "r²SCAN+rVV10 puts Cu's and Ag's filled d levels too high, so such a compound's gap is typically 1 to 2 eV too narrow, and can close."], "values": {"electron_mass_mₑ": 0.42, "electron_masses_by_direction_mₑ": {"in the ab plane": 0.43, "along c": 0.41}, "electron_density_of_states_mass_mₑ": 0.42, "effective_density_of_conduction_states_at_300_K_per_cm3": 6.8e+18, "conduction_bottom_at": "Γ", "distance_to_the_next_conduction_band_eV": 1.72, "hole_mass_mₑ": 1.6, "hole_masses_by_direction_mₑ": {"in the ab plane": 1.9, "along c": 1.2}, "hole_density_of_states_mass_mₑ": 7.6, "effective_density_of_valence_states_at_300_K_per_cm3": 5.2e+20, "valence_top_at": "Γ", "distance_to_the_next_valence_band_eV": 0.0}, "structure": {"cell": {"a": 6.957, "c": 19.047}, "sites": [["Na", "3a", 0, 0, 0], ["Ag", "3a", 0, 0, 0.1981], ["Ag", "3a", 0, 0, 0.6932], ["Ac", "3a", 0, 0, 0.499], ["Cl", "9b", 0.0238, 0.6765, 0.2665], ["Cl", "9b", 0.0438, 0.3511, 0.7643]], "relaxed_in": "r²SCAN+rVV10", "starting_structure": "a calculated one from the Alexandria database"}, "ground_state": {"method": "r²SCAN+rVV10", "program": "dft", "energy_above_hull_meV_per_atom": 87, "magnetic_order": "none"}, "notes_on_the_results": {"notes": ["Two bands meet at the valence top, to within 5 meV.", "The remaining notes are on the crystal's structure and ground state.", "The crystal's relaxation began in space group P1 with 10 atoms in the primitive cell, and ended within 0.03 Å of the higher symmetry of space group R3."]}, "run_times": {"this_property": ["r²SCAN+rVV10 single point with band energies, 5 runs (10 atoms, 48 k-points): from 28 s (bands at 320 k-points) to 3.0 min (bands at 302 k-points) on 16 vCPUs, summing to 6.0 min.", "r²SCAN+rVV10 single point with band energies (10 atoms, 48 k-points, bands at 1 k-point): 28 s on 4 vCPUs (AMD EPYC).", "BoltzTraP2, band interpolation and Boltzmann transport (10 atoms, 3 bands, 644 irreducible k-points): 10 s on 4 vCPUs (AMD EPYC).", "Together these used 98 vCPU-minutes."]}}